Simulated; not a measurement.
{"formula": "Cu3Mn3O8", "space_group": "P4_32_12", "property": "magnetic ground state among collinear orders", "method": {"name": "r²SCAN+U (U = 3 eV on Cu and 1.7 eV on Mn)", "program": "dft", "known_error": "On oxides and halides with a U in our tests, it told rightly whether a magnet has a net moment or is an antiferromagnet in 158 of 184, missed measured ordered moments by 0.3 μB on average, and gave an order to 10 of 11 that really have none. Its competing phases and elements may have used any of our builds. Put on one zero, their energies agreed within 0.13 meV per atom in nine of ten, but about one magnetic run in fifty ended in another state."}, "notes": ["The moments are spins alone, and a site's is that within a sphere whose radius is about 0.4 of its atom's shortest bond.", "A label such as Cu1 counts that element's sites, in the structure's order.", "In our tests on ten oxides and oxychlorides of divalent Cu, the gap in r²SCAN with a U missed measured ones by 0.4 eV on average, and was from 1.0 too narrow to 0.4 too wide.", "Where Cu is beyond divalent, the gap and the moments can be false: r²SCAN with a U gave both to LaCuO₃, whose films are paramagnetic metals (Wang et al., arXiv:2504.07369, 2025).", "With a U, an order of the d orbitals can distort a crystal far more than it really does."], "caution": "Some of these results are doubtful; see the notes after them.", "structure": {"cell": {"a": 8.384, "c": 8.138}, "sites": [["Cu", "4a", 0.1202, 0.1202, 0], ["Cu", "8b", 0.0046, 0.7583, 0.8636], ["Mn", "4a", 0.6333, 0.6333, 0], ["Mn", "8b", 0.1179, 0.3741, 0.7474], ["O", "8b", 0.0953, 0.143, 0.7591], ["O", "8b", 0.1, 0.3781, 0.9773], ["O", "8b", 0.1165, 0.6359, 0.2587], ["O", "8b", 0.1321, 0.8436, 0.4849]], "relaxed_in": "r²SCAN+U (U = 3 eV on Cu and 1.7 eV on Mn)", "starting_structure": "a calculated one from the Materials Project"}, "values": {"magnetic_order": "ferrimagnetic", "kind_of_order_is_decided_in_this_method": true, "net_moment_μB_per_formula_unit": 8.0, "magnetisation_T": 0.65, "site_moments_μB": {"Cu1": -0.66, "Cu2": -0.17, "Mn2": 2.76, "Mn1": 2.83, "O3": -0.06, "O1": -0.13, "O2": -0.07, "O4": -0.08}, "list_of_orders": [{"order": "the ground state's order (spins opposed in none of the Mn2–Mn2 pairs at 2.89 Å, none of the Mn1–Mn2 pairs at 2.90 Å, all of the Cu1–Mn1 pairs at 2.95 Å and none of the Mn1–Mn1 pairs at 5.05 Å)", "energy_meV_per_magnetic_atom": -22}, {"order": "spins opposed in none of the Mn2–Mn2 pairs at 2.89 Å, half of the Mn1–Mn2 pairs at 2.90 Å, half of the Cu1–Mn1 pairs at 2.95 Å and half of the Mn1–Mn1 pairs at 5.05 Å", "energy_meV_per_magnetic_atom": -8.1}, {"order": "spins opposed in none of the Mn2–Mn2 pairs at 2.89 Å, half of the Mn1–Mn2 pairs at 2.90 Å, half of the Cu1–Mn1 pairs at 2.95 Å and all of the Mn1–Mn1 pairs at 5.05 Å", "energy_meV_per_magnetic_atom": -7.4}, {"order": "parallel spins", "energy_meV_per_magnetic_atom": 0}, {"order": "spins opposed in all of the Mn2–Mn2 pairs at 2.89 Å, none of the Mn1–Mn2 pairs at 2.90 Å, all of the Cu1–Mn1 pairs at 2.95 Å and all of the Mn1–Mn1 pairs at 5.05 Å", "energy_meV_per_magnetic_atom": 5.5}]}, "ground_state": {"method": "r²SCAN+U", "program": "dft", "energy_above_hull_meV_per_atom": 9}, "notes_on_the_results": {"notes": ["By their coarse meshes of k-points, the list's energies can be several meV off.", "The crystal's relaxation began in space group P4_332 with 56 atoms in the primitive cell, and didn't keep that symmetry.", "Spins are parallel out to 2.92 Å, and opposed in all of the Cu1–Mn1 pairs at 2.94 Å and in all of the Cu1–Mn2 pairs at 2.96 Å. That leaves out the Cu atoms with smaller moments.", "This is the lowest state found from 94 collinear starts. The list's distances and energies, per magnetic atom, are from rougher runs with fewer k-points, on the structure relaxed from parallel spins. With the two compared states relaxed and with the full k-points, this state lies 23 meV per magnetic atom below parallel spins. The list leaves out further states, from −6.9 up. The atoms that count as magnetic here are 1/3 of the Cu and all of the Mn.", "The electrons with a U may settle in several states, and this is the lowest that a search found in this cell. The orbitals with a U have less symmetry than the starting structure, and the atoms were free to follow. A run that starts from free atoms' orbitals, with high parallel spins, ends instead in a metal. That lies 24 meV per atom above the lowest state that a search of the orbitals finds, with both on a starting guess that a learned potential had relaxed and DFT hadn't."]}}